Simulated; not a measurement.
{"formula": "Hf3O", "space_group": "R-3c", "property": "orbital make-up of the electronic states", "method": {"name": "r²SCAN, with Löwdin's projections of the states", "program": "our DFT code", "known_error": "In our tests on 61 crystals, our DFT code and VASP agreed within 0.05 eV on a centre and 1 point on a share nine times in ten, but another choice of orbitals often changes a share by 10 to 60% of itself, and typically moves a centre by 0.1 eV, or by 0.3 for an early metal's d and 0.7 for a metal's p."}, "notes": ["Our DFT code projects the states on free atoms' orbitals, made orthogonal by Löwdin's method, and our own script averages over energy, so counts and shares are approximate.", "A shell's centre is the mean energy of the middle 80% of its filled states, over all its element's atoms, and its marks are the means around their 10% and 90% points. Its count includes its share of the bonds, so a formally empty shell has one too.", "What a shell has below the lowest energy that is counted, as in the 2s bands of N, O and F, is left out, so its count can be short.", "Energies are from the Fermi level, and states are counted down to −12 eV. A shell may have gaps between its marks, so its centre is a mean and needn't be a level. Weight in a distant band can pull a mark far out, and the centre too.", "Densities of states are of both spins, and are converged to about 5%, except beside narrow peaks and in dips. Those at the Fermi level are averaged over about 0.1 eV, so beside a steep edge they take in its tail.", "The rest of the states lies in shells that aren't named, such as most elements' outer s, or in no orbital, as between the atoms. Most metals' empty p shells aren't projected on, so their neighbours' counts and shares take in part of that weight.", "These states are calculated without spin–orbit coupling, which would split Hf 5d."], "values": {"filled_shells": {"Hf 5d": {"electrons_per_atom": 2.9, "centre_eV": -2.04, "lower_mark_eV": -6.3, "upper_mark_eV": -0.6}, "O 2p": {"electrons_per_atom": 4.8, "centre_eV": -7.65, "lower_mark_eV": -8.3, "upper_mark_eV": -5.7}}, "states_at_the_fermi_level_per_eV_per_atom": 0.25, "mean_states_per_eV_per_atom_in_ranges_from_the_fermi_level": {"−1.5 to 0 eV": 0.64, "−0.3 to 0 eV": 0.26, "0 to 0.3 eV": 0.35, "0 to 1.5 eV": 0.66}, "shares_at_the_fermi_level_percent": {"Hf 5d": 91, "O 2p": 2, "the rest": 7}, "states_at_the_fermi_level_per_eV_per_atom_of_its_element": {"Hf 5d": 0.3, "O 2p": 0.023}}, "structure": {"cell": {"a": 5.573, "c": 15.294}, "sites": [["Hf", "18e", 0.3381, 0, 0.25], ["O", "6b", 0, 0, 0]], "relaxed_in": "r²SCAN", "starting_structure": "a calculated one from the Alexandria database"}, "ground_state": {"method": "r²SCAN", "program": "our DFT code", "energy_above_hull_meV_per_atom": 6, "magnetic_order": "none"}, "notes_on_the_results": {"notes": ["Within 1.5 eV of the Fermi level the density of states, per eV and atom and averaged over about 0.1 eV, is highest (1.22) at +0.55 eV. It stays above half of that from +0.33 to +0.83 eV. Within 1.5 eV of the Fermi level it is lowest (0.17) at the upper end of that range."]}, "run_times": {"this_property": ["Our DFT code, r²SCAN single point with density of states (8 atoms, 8×8×8 k-mesh, 14×14×14 k-mesh for the density of states): 26 s on 16 vCPUs (AMD EPYC)."]}}